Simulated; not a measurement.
{"formula": "Sc3PdCu2In3", "space_group": "P-62m", "property": "relaxed structure and formation energy", "method": {"name": "r²SCAN", "program": "dft", "known_error": "On alloys and other crystals with few anions or none in our tests, it missed measured formation enthalpies by 0.05 eV per atom and volumes by 1.5% on average. Its competing phases and elements may have used any of our builds. Put on one zero, their energies agreed within 0.13 meV per atom in nine of ten, but about one magnetic run in fifty ended in another state."}, "notes": ["A learned potential took the relaxation's first steps, and DFT finished it. No distortion of lower symmetry was looked for, except any that an order of spins or orbitals brings, so the crystal may be unstable against one.", "The hull is built from a list of measured and predicted phases of these elements, in the same method. Most of those were relaxed by a learned potential and then loosely by DFT, which in a few left the potential's cell as it was.", "In our tests the cohesive energies of 22 transition metals missed by 0.4 eV per atom on average, and a compound carries its elements' errors in proportion.", "The states at the Fermi level are averaged over about 0.1 eV.", "The formation energy is relative to hcp Sc (ferromagnetic in r²SCAN, unlike the real metal; the moments lower that metal by about 40 meV per Sc atom), fcc Pd (ferromagnetic in r²SCAN, unlike the real metal; the moments lower that metal by about 10 meV per Pd atom), fcc Cu and tetragonal In.", "Our list of phases has no other structure of this formula, so none was compared."], "structure": {"cell": {"a": 7.456, "c": 3.522}, "sites": [["Sc", "3f", 0.3971, 0, 0], ["Pd", "1a", 0, 0, 0], ["Cu", "2d", "1/3", "2/3", 0.5], ["In", "3g", 0.7216, 0, 0.5]], "relaxed_in": "r²SCAN", "before_relaxation": {"source": "a calculated one from the Open Quantum Materials Database", "space_group": "P-62m", "cell": {"a": 7.478, "c": 3.563}, "sites": [["Sc", "3f", 0.3989, 0, 0], ["Pd", "1a", 0, 0, 0], ["Cu", "2d", "1/3", "2/3", 0.5], ["In", "3g", 0.722, 0, 0.5]]}}, "values": {"formation_energy_eV_per_atom": -0.546, "energy_above_hull_meV_per_atom": 26, "cohesive_energy_eV_per_atom": 4.01, "band_gap_eV": 0.0, "states_at_fermi_level_per_eV_per_atom": 0.49, "unenhanced_sommerfeld_coefficient_mJ_per_K2_per_mol_of_atoms": 1.16, "density_g_per_cm3": 6.98, "volume_Å3_per_atom": 18.84, "magnetic_order": "none", "dimensions_of_bonding": 3, "is_polar": false, "nearest_neighbours_Å": {"Cu–In": 2.71, "Pd–In": 2.72, "Sc–Cu": 2.88}, "neighbours": {"Sc": "4 Cu at 2.88 Å, 1 Pd at 2.96 Å, 6 In (2 at 2.99 and 4 at 3.17 Å) and 2 Sc at 3.52 Å", "Pd": "6 In at 2.72 Å and 3 Sc at 2.96 Å", "Cu": "3 In at 2.71 Å and 6 Sc at 2.88 Å", "In": "2 Cu at 2.71 Å, 2 Pd at 2.72 Å and 6 Sc (2 at 2.99 and 4 at 3.17 Å)"}, "shortest_distances_of_other_pairs_Å": {"Pd–Pd": 3.52, "Cu–Cu": 3.52, "In–In": 3.52}, "lowest_mixture_of_other_formulas": [{"formula": "Sc5Pd2In4", "space_group": "Pbam", "share_of_atoms": 0.306, "formation_energy_eV_per_atom": -0.746, "structure_is_by_analogy": true}, {"formula": "Sc3Pd2In4", "space_group": "P-6", "share_of_atoms": 0.25, "formation_energy_eV_per_atom": -0.724, "structure_is_by_analogy": true}, {"formula": "ScCuIn", "space_group": "P-62m", "share_of_atoms": 0.222, "formation_energy_eV_per_atom": -0.431, "structure_is_by_analogy": true}, {"formula": "ScCu4In", "space_group": "F-43m", "share_of_atoms": 0.222, "formation_energy_eV_per_atom": -0.3, "structure_is_from": "the Materials Project"}], "energy_above_that_mixture_meV_per_atom": 26}, "notes_on_the_results": {"notes": ["No lower state came from starting with parallel or opposed spins."]}, "run_times": {"relaxation_and_ground_state": ["The learned potential PET-MAD, first guess at the structure, which DFT may not use (9 atoms): 14 s on 4 vCPUs (AMD EPYC).", "r²SCAN single point, 9 runs: from 12 s (9 atoms, 63 k-points, spin-polarised) to 45 s (18 atoms, 5×5×5 k-mesh, spin-polarised, light settings) on 4 vCPUs (AMD EPYC), summing to 3.5 min.", "r²SCAN single point, 3 runs (18 atoms, 180 k-points, spin-polarised, light settings): 27 to 32 s each on 16 vCPUs (AMD EPYC), summing to 90 s.", "r²SCAN relaxation (9 atoms, 275 k-points, 6 steps): 30 s on 4 vCPUs (AMD EPYC).", "r²SCAN relaxation (9 atoms, 686 k-points, 6 steps): 18 s on 16 vCPUs (AMD EPYC).", "r²SCAN single point with band energies (9 atoms, 297 k-points, bands at 140 k-points): 12 s on 16 vCPUs (AMD EPYC).", "Together these used 49 vCPU-minutes."]}}